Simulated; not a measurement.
{"formula": "KCu3S2", "space_group": "C2/m", "property": "relaxed structure and ground state", "method": {"name": "BEEF-vdW", "program": "VASP 6.6.1", "in_general": "The crystal is relaxed with density functional theory in VASP, a plane-wave PAW code, using BEEF-vdW, a nonlocal van der Waals functional that was trained on molecules, solids and surfaces, with spin. DFT starts from a learned potential's guess (PET-MAD or PET-OMat) where that lies near the starting structure, and from the starting structure too where the guess goes far. A few collinear magnetic orders are tried wherever a moment survives, and the relaxation keeps the starting symmetry unless such an order lowers it. All this is at 0 K, for perfectly ordered crystals, without zero-point energy, spin–orbit coupling or a Hubbard U. VASP gives the energies, forces and stresses, and our own optimiser moves the atoms and the cell, with the stress corrected for the finite cutoff."}, "structure": {"cell": {"a": 14.817, "b": 3.965, "c": 8.444, "beta": 113.81}, "sites": [["K", "4i", 0.1333, 0, 0.0396], ["Cu", "4i", 0.0695, 0, 0.4132], ["Cu", "4i", 0.309, 0, 0.5928], ["Cu", "4i", 0.405, 0, 0.3594], ["S", "4i", 0.1926, 0, 0.6982], ["S", "4i", 0.4768, 0, 0.7559]], "relaxed_in": "BEEF-vdW", "starting_structure": "a measured one from the Crystallography Open Database", "before_relaxation": {"space_group": "C2/m", "cell": {"a": 14.773, "b": 3.946, "c": 8.182, "beta": 113.5}, "sites": [["K", "4i", 0.1346, 0, 0.0433], ["Cu", "4i", 0.0606, 0, 0.4021], ["Cu", "4i", 0.3116, 0, 0.5735], ["Cu", "4i", 0.4036, 0, 0.3564], ["S", "4i", 0.1953, 0, 0.6847], ["S", "4i", 0.4796, 0, 0.7605]]}}, "values": {"volume_Å3_per_atom": 18.91, "density_g_per_cm3": 4.3, "formation_energy_eV_per_atom": -0.483, "band_gap_eV": 0.51, "least_direct_gap_eV": 0.62, "magnetic_order": "none"}, "measured": ["Measured at an unlisted temperature: a = 14.773 Å, b = 3.946 Å, c = 8.182 Å and β = 113.50° (Zeitschrift für Naturforschung B 32, 11, 1977; COD 7221193). The relaxed volume is 3.8% larger. In the measured cell, the relaxed fractional coordinates put every atom within 0.18 Å of its measured place."], "notes_on_the_results": {"notes": ["Relaxed KCu₃S₂: space group C2/m, 12 atoms in the primitive cell, 18.91 Å³ per atom, 4.30 g/cm³", "Neighbours: K has 7 S at 3.25 to 3.44 Å. Cu1 has 3 S (1 at 2.36 and 2 at 2.38 Å) and 7 Cu at 2.68 to 3.03 Å. Cu2 has 2 S at 2.24 and 2.31 Å (126° apart) and 5 Cu (4 at 2.69 and 1 at 2.86 Å). Cu3 has 3 S (1 at 2.32 and 2 at 2.39 Å) and 6 Cu (2 at 2.68, 2 at 2.86 and 2 at 3.03 Å) [1 more S at 3.08 Å]. S1 has 4 Cu (1 at 2.24, 1 at 2.36 and 2 at 2.39 Å) and 3 K (2 at 3.30 and 1 at 3.34 Å). S2 has 4 Cu (1 at 2.31, 1 at 2.32 and 2 at 2.38 Å) and 4 K (2 at 3.25 and 2 at 3.44 Å) [SCu₄K₄ square antiprism]. The shortest K–Cu distance is 3.49 Å and K–K 3.73 Å.", "Formation energy: −0.483 eV per atom, from bcc K (space group Im-3m), fcc Cu (space group Fm-3m) and orthorhombic S₈ (space group Fddd).", "Magnetism: no moments survive from a start with parallel spins.", "Band gap (BEEF-vdW): 0.51 eV, indirect, from the zone-boundary point k = (1, 0, −0.5) to Γ. The least direct gap is 0.62 eV, at Γ. Here k is in the reciprocal axes of the conventional cell."]}, "run_times": {"this_calculation": ["VASP, BEEF-vdW single point, 2 runs (12 atoms): 63 s (24 k-points, spin-polarised, light settings) and 2.2 min (96 k-points) on 16 vCPUs (AMD EPYC).", "The learned potential PET-OMat, finite-difference Hessian to precondition DFT's relaxation (12 atoms): 11 s on 4 vCPUs (Intel Xeon).", "VASP, BEEF-vdW relaxation (12 atoms, 48 k-points, 5 steps): 4.5 min on 16 vCPUs (Intel Xeon).", "VASP, BEEF-vdW single point with band energies (12 atoms, 96 k-points, bands at 199 k-points): 7.3 min on 16 vCPUs (AMD EPYC).", "Together these used 4.0 vCPU-hours."]}}